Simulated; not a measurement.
{"formula": "C13H17NO4", "space_group": "P-1", "property": "orbital make-up of the electronic states", "method": {"name": "r²SCAN+rVV10, with Löwdin's projections of the states", "program": "our DFT code", "known_error": "In our tests on 61 crystals, our DFT code and VASP agreed within 0.05 eV on a centre and 1 point on a share nine times in ten, but another choice of orbitals often changes a share by 10 to 60% of itself, and typically moves a centre by 0.1 eV, or by 0.3 for an early metal's d and 0.7 for a metal's p."}, "notes": ["Our DFT code projects the states on free atoms' orbitals, made orthogonal by Löwdin's method, and our own script averages over energy, so counts and shares are approximate.", "A shell's centre is the mean energy of the middle 80% of its filled states, over all its element's atoms, and its marks are the means around their 10% and 90% points. Its count includes its share of the bonds, so a formally empty shell has one too.", "Energies are from the valence-band top, and states are counted down to −12 eV. A shell may have gaps between its marks, so its centre is a mean and needn't be a level. Weight in a distant band can pull a mark far out, and the centre too.", "The shares of the highest filled and the lowest empty state are means over any states that are degenerate with them. Those within 0.3 eV can differ, since a flatter band nearby can outweigh that state.", "The rest of the states lies in shells that aren't named, such as most elements' outer s, or in no orbital, as between the atoms.", "The remaining notes are on the crystal's structure and ground state.", "In a crystal of molecules, the gap in r²SCAN+rVV10 was typically 35 to 45% narrower than by G₀W₀ in our tests."], "caution": "Some of these results are doubtful; see the notes after them.", "structure": {"cell": {"a": 5.184, "b": 10.4, "c": 12.008, "alpha": 105.75, "beta": 94.15, "gamma": 103.36}, "sites": [["C", "2i", 0.0021, 0.4691, 0.2272], ["C", "2i", 0.0057, 0.3076, 0.8031], ["C", "2i", 0.0094, 0.9867, 0.7144], ["C", "2i", 0.0723, 0.097, 0.8325], ["C", "2i", 0.0955, 0.4078, 0.1123], ["C", "2i", 0.1054, 0.2172, 0.5006], ["C", "2i", 0.1409, 0.8811, 0.5303], ["C", "2i", 0.1982, 0.9832, 0.6375], ["C", "2i", 0.2172, 0.6368, 0.7443], ["C", "2i", 0.2282, 0.5299, 0.3297], ["C", "2i", 0.235, 0.1128, 0.3159], ["C", "2i", 0.2607, 0.0603, 0.9142], ["C", "2i", 0.2929, 0.2141, 0.4236], ["H", "2i", 0.0736, 0.6319, 0.9583], ["H", "2i", 0.1146, 0.9059, 0.13], ["H", "2i", 0.1537, 0.2951, 0.5852], ["H", "2i", 0.1389, 0.7217, 0.7325], ["H", "2i", 0.1557, 0.5843, 0.4073], ["H", "2i", 0.1769, 0.3218, 0.1187], ["H", "2i", 0.2516, 0.484, 0.0912], ["H", "2i", 0.2866, 0.8792, 0.4698], ["H", "2i", 0.286, 0.5885, 0.6634], ["H", "2i", 0.3179, 0.9062, 0.9624], ["H", "2i", 0.292, 0.4442, 0.3487], ["H", "2i", 0.3777, 0.2703, 0.8266], ["H", "2i", 0.3818, 0.1102, 0.2558], ["H", "2i", 0.3989, 0.5997, 0.3112], ["H", "2i", 0.3888, 0.0613, 0.6613], ["H", "2i", 0.3869, 0.6778, 0.8145], ["H", "2i", 0.4861, 0.2893, 0.448], ["O", "2i", 0.1394, 0.4267, 0.7876], ["O", "2i", 0.1768, 0.9321, 0.9161], ["O", "2i", 0.238, 0.7334, 0.2036], ["O", "2i", 0.4702, 0.1414, 0.9699], ["N", "2i", 0.1783, 0.2355, 0.8275]], "relaxed_in": "r²SCAN+rVV10", "starting_structure": "a measured one from the Crystallography Open Database"}, "values": {"filled_shells": {"C 2p": {"electrons_per_atom": 2.8, "centre_eV": -4.44, "lower_mark_eV": -8.7, "upper_mark_eV": -1.1}, "H 1s": {"electrons_per_atom": 0.7, "centre_eV": -5.3, "lower_mark_eV": -11.0, "upper_mark_eV": -2.5}, "O 2p": {"electrons_per_atom": 4.6, "centre_eV": -3.96, "lower_mark_eV": -8.5, "upper_mark_eV": -0.9}, "N 2p": {"electrons_per_atom": 3.8, "centre_eV": -4.92, "lower_mark_eV": -9.7, "upper_mark_eV": -0.4}}, "shares_within_0.3_eV_of_the_valence_band_top_percent": {"C 2p": 78, "N 2p": 13, "O 2p": 7, "H 1s": 1, "the rest": 1}, "shares_within_0.3_eV_of_the_conduction_band_bottom_percent": {"C 2p": 70, "O 2p": 19, "H 1s": 4, "the rest": 7}, "shares_of_the_highest_filled_state_percent": {"C 2p": 97, "N 2p": 1, "O 2p": 1, "the rest": 1}, "shares_of_the_lowest_empty_state_percent": {"C 2p": 71, "O 2p": 20, "H 1s": 2, "the rest": 8}}, "ground_state": {"method": "r²SCAN+rVV10", "program": "our DFT code", "energy_above_hull_meV_per_atom": 137, "magnetic_order": "none"}, "notes_on_the_results": {"notes": ["What a shell has below the lowest energy that is counted, as in the 2s bands of N, O and F, is left out, so its count can be short. That limit may run through a band here, so the marks and centres of H 1s may depend on it.", "The remaining notes are on the crystal's structure and ground state.", "Its volume ends 8% smaller than in the measured structure from which it began. The calculation leaves out thermal and zero-point expansion."]}, "run_times": {"this_property": ["Our DFT code, r²SCAN+rVV10 single point with density of states (70 atoms, 45 k-points, 330-point k-mesh for the density of states): 5.0 min on 16 vCPUs (Intel Xeon)."]}}